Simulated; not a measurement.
{"material": "amorphous P₀.₇Al₀.₃O₂.₂ on GaSb", "family": "amorphous insulators on silicon, germanium and other cubic channels", "design": {"channel": "GaSb", "host": "P", "guest": "Al", "share": 0.3, "nitrogen": 0}, "what": "one periodic stack of amorphous P₀.₇Al₀.₃O₂.₂ and GaSb(001), with two interfaces", "formula": "Al16Ga48O131P38Sb40", "method": "A stack is periodic, with two abrupt interfaces on GaSb(001), and has no native oxide, interlayer, hydrogen or fixed charge. Both of the channel's faces end in Ga. The insulator has just enough extra anions to take the electrons of the faces' cut bonds. The insulator was melted and quenched between the faces by the learned potential PET-MAD, with every mass set to 25 u, under restraints that keep the channel whole, its back bonds free of anions, the anions apart and the film unpolarised. Then r²SCAN relaxed it for up to about eight steps at one k-point, with the channel's inner planes held, and lined up the two sides by the potentials at their atoms. The insulator's edges are medians over 6 cells of the glass alone, which PET-MAD quenched and r²SCAN relaxed. They are from PBE0 with 1/ε∞ of exact exchange, in one snapshot of PET-MAD's zero-point and 300 K vibrations. The channel's edges are HSE06's at r²SCAN's lattice, with the valence edge raised as spin–orbit coupling raises r²SCAN's. The code is our DFT code, but for the channel's lattice and spin–orbit shift and the glass's ε∞, which are VASP's.", "check_against_measurements": {"summary": "This method failed its check, against internal photoemission from one group on 12 channels and photoemission from seven groups on silicon. Between channels, a change in the insulator's conduction edge over the channel's valence edge was 0.68 eV off (root mean square), where 0.5 was allowed and predicting no change gives 0.70. A change of insulator was 0.69 eV off for electrons, against 0.64, and 0.87 for holes, against 0.92. Without silica, both were about twice as far off as predicting no change. Against internal photoemission, the conduction edges of insulators other than silica lay 0.5 eV too low on silicon, on average, and 0.5 eV too high on germanium. Barriers for holes were 0.7 eV too high on average, and Al₂O₃'s and HfO₂'s on silicon 0.9 to 2.3 eV too high. Nine of the alloy channels weren't compared, SiGe among them. The channel's gap, which the barrier for electrons subtracts, is unchecked, as are the density, the permittivity and the bonds.", "properties": {}}, "caveats": ["The potential feels no long-range field, and it sets where the ions near the interface end up, and so the interface's dipole. Melting eight pairs again in r²SCAN moved their mean barriers by up to 0.7 eV, and the standard errors leave that out.", "A stack has a gap if r²SCAN gives it over 0.3 eV at its one k-point. The others are averaged in, and the mean is unsound if they are the majority.", "By our own rule, a cell is partly crystallised if its cations' strongest Bragg peak is over half a perfect crystal's. Glassy ones have 0.15 to 0.4 of it, and some lie between.", "The hybrid's gaps of these glasses can miss those of real films by about 2 eV either way. Silica's is 9.9 eV against a measured 8.9 (Afanas'ev and Stesmans, 2000)."], "this_stack": {"electron_barrier_ev": 4.134, "hole_barrier_ev": 4.493, "r2scan_gap_at_one_k_point_ev": 0.221}, "mean_of_all_stacks": {"electron_barrier_ev": 4.07, "hole_barrier_ev": 4.557, "percent_with_a_gap": 50.0}, "partly_crystallised": false, "strongest_bragg_peak_of_the_cations": 0.242, "mean_atom_of_the_channel_faces": {"bonds_to_insulator_anions": 2.125, "bonds_to_insulator_cations": 0.062, "bonds_along_the_face": 0.125, "share_with_under_four_bonds": 0.0}, "largest_force_left_ev_angstrom": 0.13, "quench_ps": 14.7, "structure_from_learned_potential": {"lattice_angstrom": [[12.272, 0.0, 0.0], [0.0, 12.272, 0.0], [0.0, 0.0, 34.043]], "sites_fractional": [["Ga", 0.0412, 0.0197, 0.4427], ["Ga", 0.2183, 0.2331, 0.4326], ["Ga", 0.0313, 0.6279, 0.4602], ["Ga", 0.2316, 0.6265, 0.4653], ["Ga", 0.4736, 0.9881, 0.4765], ["Ga", 0.7799, 0.2667, 0.4563], ["Ga", 0.5076, 0.481, 0.4446], ["Ga", 0.732, 0.7622, 0.4504], ["Sb", 0.108, 0.3952, 0.4029], ["Sb", 0.3844, 0.1107, 0.4091], ["Sb", 0.1474, 0.8637, 0.4067], ["Sb", 0.377, 0.6163, 0.4055], ["Sb", 0.6443, 0.3657, 0.4039], ["Sb", 0.8796, 0.1259, 0.4065], ["Sb", 0.6034, 0.8886, 0.4085], ["Sb", 0.871, 0.6417, 0.4054], ["Ga", 0.0019, 0.2538, 0.3608], ["Ga", 0.2518, 0.9977, 0.3613], ["Ga", 0.0045, 0.7612, 0.3617], ["Ga", 0.2496, 0.4963, 0.36], ["Ga", 0.5024, 0.245, 0.3627], ["Ga", 0.7446, 0.9988, 0.3636], ["Ga", 0.4998, 0.7527, 0.3624], ["Ga", 0.7577, 0.5041, 0.3613], ["Sb", 0.125, 0.125, 0.3154], ["Sb", 0.375, 0.375, 0.3154], ["Sb", 0.125, 0.625, 0.3154], ["Sb", 0.375, 0.875, 0.3154], ["Sb", 0.625, 0.125, 0.3154], ["Sb", 0.875, 0.375, 0.3154], ["Sb", 0.625, 0.625, 0.3154], ["Sb", 0.875, 0.875, 0.3154], ["Ga", 0.0, 0.0, 0.2704], ["Ga", 0.25, 0.25, 0.2704], ["Ga", 0.0, 0.5, 0.2704], ["Ga", 0.25, 0.75, 0.2704], ["Ga", 0.5, 0.0, 0.2704], ["Ga", 0.75, 0.25, 0.2704], ["Ga", 0.5, 0.5, 0.2704], ["Ga", 0.75, 0.75, 0.2704], ["Sb", 0.125, 0.375, 0.2253], ["Sb", 0.375, 0.125, 0.2253], ["Sb", 0.125, 0.875, 0.2253], ["Sb", 0.375, 0.625, 0.2253], ["Sb", 0.625, 0.375, 0.2253], ["Sb", 0.875, 0.125, 0.2253], ["Sb", 0.625, 0.875, 0.2253], ["Sb", 0.875, 0.625, 0.2253], ["Ga", 0.0, 0.25, 0.1802], ["Ga", 0.25, 0.0, 0.1802], ["Ga", 0.0, 0.75, 0.1802], ["Ga", 0.25, 0.5, 0.1802], ["Ga", 0.5, 0.25, 0.1802], ["Ga", 0.75, 0.0, 0.1802], ["Ga", 0.5, 0.75, 0.1802], ["Ga", 0.75, 0.5, 0.1802], ["Sb", 0.125, 0.125, 0.1352], ["Sb", 0.375, 0.375, 0.1352], ["Sb", 0.125, 0.625, 0.1352], ["Sb", 0.375, 0.875, 0.1352], ["Sb", 0.625, 0.125, 0.1352], ["Sb", 0.875, 0.375, 0.1352], ["Sb", 0.625, 0.625, 0.1352], ["Sb", 0.875, 0.875, 0.1352], ["Ga", 0.9975, 0.0042, 0.0889], ["Ga", 0.2467, 0.2544, 0.0876], ["Ga", 0.0164, 0.4827, 0.0927], ["Ga", 0.2471, 0.7543, 0.0925], ["Ga", 0.5013, 0.9998, 0.0905], ["Ga", 0.7468, 0.2529, 0.0902], ["Ga", 0.4959, 0.5001, 0.0907], ["Ga", 0.747, 0.7538, 0.0916], ["Sb", 0.1102, 0.3576, 0.04], ["Sb", 0.3791, 0.1199, 0.0438], ["Sb", 0.1273, 0.8771, 0.0456], ["Sb", 0.373, 0.6337, 0.0488], ["Sb", 0.612, 0.3659, 0.0454], ["Sb", 0.871, 0.1327, 0.0427], ["Sb", 0.6227, 0.8749, 0.0447], ["Sb", 0.8839, 0.6191, 0.0585], ["Ga", 0.9544, 0.2197, 0.9776], ["Ga", 0.2892, 0.9598, 0.0036], ["Ga", 0.0142, 0.7225, 0.0118], ["Ga", 0.2127, 0.5286, 0.0141], ["Ga", 0.5274, 0.2076, 0.997], ["Ga", 0.7329, 0.0141, 0.0], ["Ga", 0.4789, 0.7693, 0.0012], ["Ga", 0.7524, 0.5027, 0.0171], ["O", 0.0991, 0.9294, 0.874], ["O", 0.1953, 0.0983, 0.5244], ["O", 0.9539, 0.2425, 0.6111], ["O", 0.1559, 0.3965, 0.5724], ["O", 0.6966, 0.5323, 0.8502], ["O", 0.1351, 0.9985, 0.7654], ["O", 0.6329, 0.508, 0.637], ["O", 0.6698, 0.5681, 0.9247], ["Al", 0.5949, 0.1904, 0.5985], ["O", 0.5484, 0.7147, 0.9558], ["O", 0.4389, 0.8479, 0.4905], ["P", 0.2409, 0.0182, 0.666], ["O", 0.9657, 0.335, 0.9424], ["P", 0.6594, 0.6593, 0.9529], ["P", 0.6735, 0.101, 0.5166], ["P", 0.4432, 0.3439, 0.9159], ["O", 0.601, 0.5195, 0.4845], ["O", 0.4372, 0.6973, 0.7364], ["O", 0.1026, 0.6708, 0.9017], ["O", 0.8996, 0.8593, 0.5405], ["O", 0.5658, 0.8984, 0.8405], ["O", 0.6272, 0.328, 0.8571], ["O", 0.585, 0.5432, 0.71], ["P", 0.8176, 0.4205, 0.7175], ["O", 0.8202, 0.1653, 0.8723], ["P", 0.6533, 0.6111, 0.8199], ["O", 0.9438, 0.0368, 0.7248], ["O", 0.0906, 0.4199, 0.7453], ["P", 0.2678, 0.6691, 0.6648], ["Al", 0.0473, 0.5874, 0.9395], ["P", 0.3201, 0.3852, 0.4961], ["O", 0.6224, 0.5892, 0.5547], ["P", 0.5181, 0.9203, 0.6569], ["P", 0.8596, 0.1014, 0.7013], ["O", 0.3345, 0.4958, 0.7568], ["O", 0.5065, 0.809, 0.6801], ["Al", 0.428, 0.0137, 0.7309], ["O", 0.4923, 0.8905, 0.7472], ["O", 0.018, 0.1998, 0.5437], ["Al", 0.116, 0.2116, 0.5065], ["O", 0.0091, 0.4404, 0.6231], ["O", 0.9078, 0.1987, 0.6818], ["O", 0.8923, 0.8348, 0.902], ["Al", 0.0791, 0.0811, 0.7269], ["Al", 0.7707, 0.2159, 0.7696], ["O", 0.285, 0.3411, 0.8045], ["O", 0.4487, 0.3321, 0.7596], ["O", 0.6058, 0.135, 0.5528], ["P", 0.8709, 0.4167, 0.9397], ["O", 0.684, 0.1165, 0.6293], ["P", 0.1295, 0.3227, 0.7247], ["Al", 0.3043, 0.4234, 0.5831], ["P", 0.2897, 0.7566, 0.8108], ["O", 0.1629, 0.6316, 0.6395], ["O", 0.7435, 0.7515, 0.9388], ["P", 0.2319, 0.9919, 0.7916], ["Al", 0.594, 0.0524, 0.9226], ["O", 0.6363, 0.2743, 0.7689], ["O", 0.7396, 0.6693, 0.7962], ["O", 0.0528, 0.3444, 0.4923], ["O", 0.0026, 0.7536, 0.4902], ["O", 0.9983, 0.9621, 0.4908], ["O", 0.4944, 0.1354, 0.7474], ["O", 0.4627, 0.2769, 0.9521], ["O", 0.8895, 0.0004, 0.836], ["O", 0.9577, 0.4244, 0.5523], ["O", 0.7341, 0.0189, 0.9141], ["P", 0.5179, 0.7845, 0.7261], ["O", 0.9376, 0.0427, 0.9112], ["O", 0.4157, 0.3765, 0.4676], ["O", 0.309, 0.5076, 0.9697], ["P", 0.2619, 0.4879, 0.9296], ["O", 0.9203, 0.5301, 0.9317], ["O", 0.4535, 0.9166, 0.6202], ["O", 0.4028, 0.7777, 0.5606], ["O", 0.3367, 0.1455, 0.5741], ["O", 0.3059, 0.9922, 0.7035], ["O", 0.6216, 0.1054, 0.9731], ["O", 0.3229, 0.3895, 0.9115], ["O", 0.8924, 0.1908, 0.8028], ["O", 0.239, 0.9319, 0.6355], ["O", 0.5193, 0.3834, 0.6637], ["Al", 0.3831, 0.8813, 0.9214], ["O", 0.8341, 0.8595, 0.4702], ["O", 0.232, 0.8696, 0.808], ["O", 0.3419, 0.0225, 0.778], ["O", 0.4383, 0.2717, 0.8782], ["P", 0.6118, 0.4597, 0.6804], ["O", 0.3017, 0.9604, 0.8847], ["O", 0.3333, 0.7411, 0.6378], ["O", 0.1891, 0.7568, 0.5816], ["O", 0.3116, 0.3096, 0.6171], ["O", 0.2838, 0.7208, 0.5036], ["O", 0.524, 0.4348, 0.9112], ["O", 0.3581, 0.3749, 0.5384], ["Al", 0.3151, 0.6202, 0.7321], ["Al", 0.9796, 0.3187, 0.6546], ["O", 0.6141, 0.0086, 0.4954], ["O", 0.2918, 0.5867, 0.9013], ["O", 0.4125, 0.7715, 0.8162], ["O", 0.3738, 0.8561, 0.9781], ["O", 0.1034, 0.6165, 0.987], ["P", 0.0256, 0.1619, 0.5873], ["O", 0.4461, 0.7848, 0.8876], ["P", 0.2991, 0.0578, 0.5417], ["O", 0.3934, 0.0667, 0.5126], ["O", 0.2303, 0.0135, 0.9575], ["O", 0.3004, 0.1271, 0.6504], ["O", 0.5842, 0.1393, 0.8814], ["P", 0.9551, 0.4097, 0.5048], ["P", 0.5999, 0.6167, 0.5136], ["O", 0.2036, 0.0573, 0.831], ["O", 0.1408, 0.4735, 0.9287], ["O", 0.3295, 0.5691, 0.6804], ["O", 0.9003, 0.414, 0.6856], ["O", 0.9657, 0.0501, 0.588], ["O", 0.8194, 0.4144, 0.9811], ["P", 0.8315, 0.1103, 0.8286], ["O", 0.646, 0.918, 0.649], ["P", 0.3491, 0.1933, 0.6157], ["O", 0.2651, 0.3192, 0.7286], ["O", 0.2485, 0.2816, 0.4878], ["O", 0.5045, 0.015, 0.6846], ["O", 0.2375, 0.7145, 0.8504], ["O", 0.4881, 0.971, 0.9292], ["Al", 0.9564, 0.9413, 0.8763], ["O", 0.2278, 0.7172, 0.7039], ["O", 0.5787, 0.6897, 0.8468], ["O", 0.255, 0.4896, 0.4907], ["Al", 0.6733, 0.6114, 0.7486], ["P", 0.3209, 0.3757, 0.7655], ["P", 0.2221, 0.696, 0.8953], ["P", 0.1788, 0.6402, 0.5929], ["O", 0.4717, 0.1846, 0.6231], ["O", 0.1655, 0.1121, 0.8995], ["O", 0.7844, 0.3894, 0.9093], ["O", 0.7857, 0.0629, 0.5301], ["Al", 0.8682, 0.9845, 0.5615], ["O", 0.106, 0.311, 0.6806], ["O", 0.9573, 0.527, 0.4914], ["Al", 0.6629, 0.45, 0.8899], ["P", 0.5213, 0.2345, 0.7707], ["O", 0.7898, 0.5346, 0.732], ["P", 0.7323, 0.0044, 0.6355], ["O", 0.6915, 0.6278, 0.9948], ["O", 0.5009, 0.2018, 0.8164], ["O", 0.2881, 0.9505, 0.5617], ["O", 0.7037, 0.3824, 0.6938], ["O", 0.8473, 0.3547, 0.4946], ["O", 0.274, 0.5663, 0.5832], ["P", 0.8558, 0.8123, 0.9441], ["O", 0.0649, 0.124, 0.9659], ["O", 0.071, 0.5839, 0.5766], ["P", 0.1949, 0.01, 0.8741], ["O", 0.7201, 0.1082, 0.8098], ["O", 0.2575, 0.6821, 0.7794], ["O", 0.1073, 0.15, 0.4579], ["O", 0.2436, 0.2231, 0.9573], ["O", 0.6335, 0.7446, 0.7329], ["P", 0.5089, 0.7979, 0.8495], ["P", 0.9342, 0.855, 0.4973], ["O", 0.8143, 0.0123, 0.6704], ["P", 0.5473, 0.4226, 0.6176], ["O", 0.1, 0.2111, 0.7439], ["O", 0.67, 0.7099, 0.4962], ["O", 0.4481, 0.4666, 0.5997], ["O", 0.583, 0.5585, 0.788], ["O", 0.6831, 0.2007, 0.4901], ["P", 0.0506, 0.4536, 0.5823], ["Al", 0.3156, 0.8451, 0.5984], ["O", 0.8258, 0.174, 0.9479], ["O", 0.8375, 0.9057, 0.9727], ["O", 0.9438, 0.7346, 0.9613], ["O", 0.1285, 0.051, 0.6804], ["O", 0.1372, 0.1539, 0.6034], ["P", 0.1795, 0.1259, 0.9479], ["O", 0.6127, 0.334, 0.598], ["O", 0.2617, 0.7828, 0.9218], ["P", 0.8285, 0.1005, 0.9123], ["O", 0.4726, 0.6545, 0.5077], ["P", 0.5493, 0.2343, 0.8569], ["P", 0.3974, 0.7561, 0.5171], ["O", 0.7644, 0.128, 0.7282], ["O", 0.7806, 0.9491, 0.6008], ["O", 0.8287, 0.3396, 0.7504]]}, "structure_after_r2scan": {"lattice_angstrom": [[12.272, 0.0, 0.0], [0.0, 12.272, 0.0], [0.0, 0.0, 34.043]], "sites_fractional": [["Ga", 0.038, 0.0184, 0.4424], ["Ga", 0.2199, 0.2279, 0.4338], ["Ga", 0.0319, 0.6286, 0.4638], ["Ga", 0.2305, 0.6258, 0.4653], ["Ga", 0.4684, 0.9888, 0.4768], ["Ga", 0.7738, 0.2654, 0.456], ["Ga", 0.5051, 0.4772, 0.4429], ["Ga", 0.7356, 0.7567, 0.4505], ["Sb", 0.1117, 0.3882, 0.4014], ["Sb", 0.387, 0.1067, 0.4091], ["Sb", 0.1491, 0.8634, 0.408], ["Sb", 0.3742, 0.6144, 0.4062], ["Sb", 0.6441, 0.3649, 0.4033], ["Sb", 0.8766, 0.1241, 0.4076], ["Sb", 0.6086, 0.8814, 0.4064], ["Sb", 0.8759, 0.6371, 0.4043], ["Ga", 0.9969, 0.25, 0.3607], ["Ga", 0.2504, 0.9962, 0.3613], ["Ga", 0.0073, 0.7625, 0.3617], ["Ga", 0.2491, 0.4974, 0.3592], ["Ga", 0.5024, 0.245, 0.3624], ["Ga", 0.7461, 0.9983, 0.3628], ["Ga", 0.4961, 0.7492, 0.3621], ["Ga", 0.7556, 0.5037, 0.3608], ["Sb", 0.125, 0.125, 0.3154], ["Sb", 0.375, 0.375, 0.3154], ["Sb", 0.125, 0.625, 0.3154], ["Sb", 0.375, 0.875, 0.3154], ["Sb", 0.625, 0.125, 0.3154], ["Sb", 0.875, 0.375, 0.3154], ["Sb", 0.625, 0.625, 0.3154], ["Sb", 0.875, 0.875, 0.3154], ["Ga", 0.0, 0.0, 0.2704], ["Ga", 0.25, 0.25, 0.2704], ["Ga", 0.0, 0.5, 0.2704], ["Ga", 0.25, 0.75, 0.2704], ["Ga", 0.5, 0.0, 0.2704], ["Ga", 0.75, 0.25, 0.2704], ["Ga", 0.5, 0.5, 0.2704], ["Ga", 0.75, 0.75, 0.2704], ["Sb", 0.125, 0.375, 0.2253], ["Sb", 0.375, 0.125, 0.2253], ["Sb", 0.125, 0.875, 0.2253], ["Sb", 0.375, 0.625, 0.2253], ["Sb", 0.625, 0.375, 0.2253], ["Sb", 0.875, 0.125, 0.2253], ["Sb", 0.625, 0.875, 0.2253], ["Sb", 0.875, 0.625, 0.2253], ["Ga", 0.0, 0.25, 0.1802], ["Ga", 0.25, 0.0, 0.1802], ["Ga", 0.0, 0.75, 0.1802], ["Ga", 0.25, 0.5, 0.1802], ["Ga", 0.5, 0.25, 0.1802], ["Ga", 0.75, 0.0, 0.1802], ["Ga", 0.5, 0.75, 0.1802], ["Ga", 0.75, 0.5, 0.1802], ["Sb", 0.125, 0.125, 0.1352], ["Sb", 0.375, 0.375, 0.1352], ["Sb", 0.125, 0.625, 0.1352], ["Sb", 0.375, 0.875, 0.1352], ["Sb", 0.625, 0.125, 0.1352], ["Sb", 0.875, 0.375, 0.1352], ["Sb", 0.625, 0.625, 0.1352], ["Sb", 0.875, 0.875, 0.1352], ["Ga", 0.9961, 0.0048, 0.0882], ["Ga", 0.245, 0.2556, 0.0874], ["Ga", 0.0151, 0.4834, 0.0927], ["Ga", 0.2441, 0.7567, 0.0924], ["Ga", 0.5002, 0.0005, 0.0904], ["Ga", 0.745, 0.254, 0.0896], ["Ga", 0.4938, 0.5006, 0.0902], ["Ga", 0.7455, 0.755, 0.0916], ["Sb", 0.1058, 0.3565, 0.039], ["Sb", 0.3758, 0.1183, 0.0433], ["Sb", 0.1216, 0.8736, 0.0436], ["Sb", 0.3669, 0.6334, 0.0481], ["Sb", 0.6076, 0.3647, 0.0437], ["Sb", 0.8657, 0.1305, 0.0414], ["Sb", 0.6174, 0.8724, 0.0438], ["Sb", 0.8807, 0.6181, 0.0581], ["Ga", 0.949, 0.2171, 0.9767], ["Ga", 0.2838, 0.9587, 0.0027], ["Ga", 0.0059, 0.7194, 0.0093], ["Ga", 0.2068, 0.529, 0.0133], ["Ga", 0.5234, 0.2042, 0.9957], ["Ga", 0.725, 0.0126, 0.9993], ["Ga", 0.472, 0.7671, 0.0004], ["Ga", 0.7489, 0.5022, 0.0169], ["O", 0.0896, 0.9275, 0.8714], ["O", 0.1909, 0.0974, 0.5247], ["O", 0.9539, 0.244, 0.6109], ["O", 0.1525, 0.3972, 0.5704], ["O", 0.6941, 0.5264, 0.8487], ["O", 0.1309, 0.9961, 0.7643], ["O", 0.6274, 0.5128, 0.6357], ["O", 0.6664, 0.5697, 0.9225], ["Al", 0.5887, 0.1941, 0.5983], ["O", 0.5389, 0.7049, 0.9556], ["O", 0.4356, 0.8466, 0.4886], ["P", 0.2371, 0.017, 0.6655], ["O", 0.9602, 0.3323, 0.9413], ["P", 0.6536, 0.6585, 0.9518], ["P", 0.6658, 0.1053, 0.5156], ["P", 0.4406, 0.3402, 0.9147], ["O", 0.603, 0.5244, 0.4802], ["O", 0.4339, 0.6993, 0.7364], ["O", 0.0954, 0.6655, 0.9009], ["O", 0.8825, 0.8649, 0.5384], ["O", 0.5631, 0.8871, 0.8387], ["O", 0.6239, 0.3256, 0.8557], ["O", 0.585, 0.5502, 0.7087], ["P", 0.8159, 0.4242, 0.7168], ["O", 0.8168, 0.1674, 0.8698], ["P", 0.6483, 0.6069, 0.8197], ["O", 0.9394, 0.0386, 0.7231], ["O", 0.0868, 0.4167, 0.7456], ["P", 0.2675, 0.67, 0.6641], ["Al", 0.0448, 0.5753, 0.9375], ["P", 0.3194, 0.3831, 0.4955], ["O", 0.6238, 0.5805, 0.5522], ["P", 0.5158, 0.9206, 0.6571], ["P", 0.8567, 0.1048, 0.6998], ["O", 0.3297, 0.4967, 0.7554], ["O", 0.5047, 0.8096, 0.6803], ["Al", 0.4224, 0.0155, 0.7306], ["O", 0.4882, 0.8933, 0.747], ["O", 0.0152, 0.2016, 0.5434], ["Al", 0.1132, 0.211, 0.5063], ["O", 0.008, 0.4416, 0.6222], ["O", 0.9046, 0.2034, 0.6811], ["O", 0.8813, 0.8356, 0.9009], ["Al", 0.0756, 0.0783, 0.7261], ["Al", 0.7657, 0.2163, 0.7678], ["O", 0.2824, 0.3412, 0.8033], ["O", 0.4455, 0.3365, 0.7582], ["O", 0.6017, 0.1399, 0.5524], ["P", 0.8655, 0.4139, 0.939], ["O", 0.6748, 0.1207, 0.6301], ["P", 0.1274, 0.3211, 0.7244], ["Al", 0.3009, 0.4227, 0.5823], ["P", 0.283, 0.7534, 0.8106], ["O", 0.1627, 0.6321, 0.6386], ["O", 0.7282, 0.758, 0.9369], ["P", 0.2273, 0.9907, 0.7908], ["Al", 0.5884, 0.0507, 0.9206], ["O", 0.6316, 0.275, 0.7656], ["O", 0.7331, 0.6705, 0.797], ["O", 0.0503, 0.3436, 0.4918], ["O", 0.9938, 0.7502, 0.4937], ["O", 0.9985, 0.9591, 0.4908], ["O", 0.4848, 0.1405, 0.745], ["O", 0.4578, 0.2668, 0.9492], ["O", 0.8824, 0.0001, 0.8339], ["O", 0.9552, 0.428, 0.5512], ["O", 0.7275, 0.0215, 0.9098], ["P", 0.5147, 0.7868, 0.7266], ["O", 0.9315, 0.0433, 0.9087], ["O", 0.4149, 0.3722, 0.4669], ["O", 0.3038, 0.5073, 0.9688], ["P", 0.2591, 0.4856, 0.9287], ["O", 0.9153, 0.5265, 0.9295], ["O", 0.4545, 0.9155, 0.6196], ["O", 0.405, 0.779, 0.5598], ["O", 0.3344, 0.1433, 0.5743], ["O", 0.3013, 0.9908, 0.703], ["O", 0.6161, 0.1013, 0.971], ["O", 0.3228, 0.3904, 0.9101], ["O", 0.889, 0.1889, 0.7999], ["O", 0.2385, 0.9313, 0.6347], ["O", 0.5174, 0.3875, 0.6637], ["Al", 0.3761, 0.879, 0.9208], ["O", 0.8386, 0.8588, 0.4656], ["O", 0.2295, 0.8677, 0.8056], ["O", 0.3361, 0.0248, 0.777], ["O", 0.4334, 0.2741, 0.8755], ["P", 0.6097, 0.4654, 0.6795], ["O", 0.2926, 0.954, 0.8831], ["O", 0.3333, 0.7404, 0.6368], ["O", 0.189, 0.7566, 0.5803], ["O", 0.3019, 0.3091, 0.6162], ["O", 0.2851, 0.7172, 0.5039], ["O", 0.5238, 0.4295, 0.9117], ["O", 0.3561, 0.3742, 0.5379], ["Al", 0.3116, 0.6224, 0.7319], ["Al", 0.9777, 0.3211, 0.6545], ["O", 0.6083, 0.0082, 0.4962], ["O", 0.2859, 0.5854, 0.9001], ["O", 0.4058, 0.7651, 0.8158], ["O", 0.3697, 0.8564, 0.9764], ["O", 0.0948, 0.6124, 0.9846], ["P", 0.022, 0.1614, 0.5868], ["O", 0.438, 0.78, 0.887], ["P", 0.2949, 0.0573, 0.5419], ["O", 0.3876, 0.0681, 0.5121], ["O", 0.2296, 0.016, 0.9562], ["O", 0.2958, 0.1266, 0.6502], ["O", 0.5734, 0.1351, 0.8784], ["P", 0.9506, 0.4063, 0.5042], ["P", 0.6017, 0.6149, 0.5119], ["O", 0.1981, 0.0549, 0.83], ["O", 0.1387, 0.4659, 0.9266], ["O", 0.3284, 0.5704, 0.6799], ["O", 0.8997, 0.4188, 0.6852], ["O", 0.9579, 0.0522, 0.5865], ["O", 0.8146, 0.4139, 0.9801], ["P", 0.8272, 0.1112, 0.8266], ["O", 0.6446, 0.9211, 0.6502], ["P", 0.3429, 0.194, 0.6157], ["O", 0.2622, 0.3195, 0.7277], ["O", 0.2467, 0.2798, 0.4875], ["O", 0.4984, 0.0159, 0.684], ["O", 0.2275, 0.7159, 0.8499], ["O", 0.4829, 0.9678, 0.9253], ["Al", 0.9466, 0.9394, 0.8748], ["O", 0.2263, 0.7196, 0.7027], ["O", 0.5682, 0.679, 0.8467], ["O", 0.2546, 0.4866, 0.4886], ["Al", 0.6721, 0.6145, 0.7487], ["P", 0.3178, 0.3771, 0.7645], ["P", 0.2142, 0.6933, 0.8949], ["P", 0.1784, 0.6405, 0.5921], ["O", 0.4656, 0.1905, 0.6229], ["O", 0.1586, 0.1082, 0.8981], ["O", 0.779, 0.3861, 0.9086], ["O", 0.7816, 0.0724, 0.5271], ["Al", 0.8581, 0.991, 0.5598], ["O", 0.104, 0.3128, 0.6802], ["O", 0.9463, 0.5204, 0.4874], ["Al", 0.6596, 0.4485, 0.8897], ["P", 0.5164, 0.2371, 0.7688], ["O", 0.7893, 0.538, 0.732], ["P", 0.7261, 0.0095, 0.6348], ["O", 0.6949, 0.6287, 0.9926], ["O", 0.4976, 0.2034, 0.8141], ["O", 0.2864, 0.9484, 0.5608], ["O", 0.7033, 0.3893, 0.6919], ["O", 0.8446, 0.3459, 0.4958], ["O", 0.2721, 0.5657, 0.5819], ["P", 0.8428, 0.815, 0.943], ["O", 0.0602, 0.1217, 0.9643], ["O", 0.0699, 0.585, 0.5756], ["P", 0.1867, 0.0061, 0.8731], ["O", 0.7157, 0.1106, 0.8076], ["O", 0.2505, 0.6796, 0.7788], ["O", 0.1064, 0.1485, 0.4575], ["O", 0.2359, 0.2263, 0.9537], ["O", 0.6303, 0.7477, 0.7335], ["P", 0.5025, 0.7902, 0.8494], ["P", 0.9293, 0.8557, 0.497], ["O", 0.815, 0.0179, 0.6673], ["P", 0.5437, 0.4244, 0.6173], ["O", 0.099, 0.2083, 0.7425], ["O", 0.6741, 0.7097, 0.4964], ["O", 0.4438, 0.4646, 0.599], ["O", 0.5819, 0.5548, 0.7865], ["O", 0.6677, 0.2011, 0.4869], ["P", 0.0484, 0.4549, 0.5814], ["Al", 0.3162, 0.8449, 0.5978], ["O", 0.8197, 0.174, 0.9458], ["O", 0.8235, 0.9128, 0.9695], ["O", 0.9267, 0.7376, 0.9614], ["O", 0.1239, 0.0481, 0.6794], ["O", 0.1337, 0.1487, 0.6023], ["P", 0.1746, 0.126, 0.9465], ["O", 0.6108, 0.3367, 0.5979], ["O", 0.2534, 0.7803, 0.9213], ["P", 0.8227, 0.1016, 0.9101], ["O", 0.4758, 0.6562, 0.5065], ["P", 0.5441, 0.2339, 0.8553], ["P", 0.3984, 0.7554, 0.5166], ["O", 0.7594, 0.13, 0.7257], ["O", 0.768, 0.9582, 0.5983], ["O", 0.8247, 0.3408, 0.7489]]}, "definitions": "The barrier for holes is the channel's valence edge less the insulator's, and that for electrons is the insulator's conduction edge less the channel's. By our own rule, the glass's valence edge passes over one filled level for every 20 anions, which in oxides usually puts it 0.2 to 0.7 eV under the highest, and with nitrogen can put it further. Its conduction edge passes over up to as many empty levels that are spread over fewer than ten atoms.", "run_times": ["r²SCAN and HSE06 on the channel's crystal in our DFT code (8 atoms): 64 s on 16 vCPUs (AMD EPYC).", "melt, quench and vibrations of the glass with PET-MAD, 6 runs (115 atoms): 2,138 to 3,183 s each on 4 vCPUs (AMD EPYC).", "r²SCAN relaxation of the glass in our DFT code, 6 runs (115 atoms): 130 to 1,609 s each on 16 vCPUs (AMD EPYC, Intel Xeon).", "levels of the glass in our DFT code, once with HSE06 and twice with dielectric-dependent PBE0, 6 runs (115 atoms): 221 to 770 s each on 16 vCPUs (AMD EPYC, Intel Xeon).", "melt and quench of the insulator on the channel with PET-MAD, 10 runs (273 atoms): 757 to 1,792 s each on 16 vCPUs (AMD EPYC, Intel Xeon).", "r²SCAN relaxation of the stack in our DFT code, 10 runs (273 atoms): 435 to 1,713 s each on 16 vCPUs (AMD EPYC, Intel Xeon)."]}